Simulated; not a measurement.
{"material": "amorphous SiO₂/largely crystalline HfO₂ with an oxide layer of Dy, at 10.9×10¹⁴ cations/cm²", "family": "thinner and thicker dipole layers between amorphous silica and largely crystalline hafnia", "design": {"dopant": "Dy", "codopant": null, "share": 50, "cations": 12}, "added_cations_1e14_per_cm2": {"Dy": 10.88}, "method": "Learned potentials made this structure. NEP89 quenched the two films, and PET-MAD relaxed them, and then, with every mass set to 25 u, melted the middle of the stack at 5000 K, held it at 3200 K for 4.5 ps, cooled it to 1400 K in 9 ps and then to 100 K, and relaxed it. r²SCAN in our DFT code at 500 eV (PAW, Γ point, dipole correction) then relaxed it for up to 12 steps, towards 0.12 eV/Å. Atoms tagged 0 stayed where the potentials put them, and those tagged 2 moved as one body. The undoped stacks' and crystalline oxides' values were calculated beforehand in our DFT code, with the same PAW files. A threshold shift is the vacuum step of a blank, which is the same stack with a layer of HfO₂, less this stack's. The learned potential is poor for open 4f shells, so it melted Y in place of Dy, and only the DFT relaxation tells the two apart. There Dy is trivalent, with its 4f electrons held in the core, so their levels are left out of the gap. The blank's layer has as many cations as this one. What HSE06 adds to the blank is taken from a blank with eight. No cell was tested for whether bonds still join the silica to the hafnia.", "check_against_measurements": "At this dose the method failed its check. With La, Al and Y, mean shifts from the blank were 0.37 V off, where predicting no shift gives 0.29, though the three came out in the measured order. From the stack with no layer, which wasn't the check's zero, they were 0.20 V off. The measured values were interpolated or scaled from other doses, and the other elements and quantities are unchecked at this one. Measured with Dy alone, in other stacks: about −0.25 V from a 1 nm cap, of which an unknown share reached the interface (Van Elshocht et al., Journal of Vacuum Science and Technology B 27, 209, 2009).", "limits": "There is no silicon channel, gate metal or fixed charge, and the layer was put at the interface by hand. The potentials have no explicit long-range electrostatics. PET-MAD's energies favour large dipoles more than r²SCAN's do, so it probably exaggerates differences between layers. The slab's free faces can set its gap. The melt's height is fixed by an assumed volume for each oxide, which the added thickness mostly repeats.", "note": "This is one small glass. Its step scatters from glass to glass by 0.6 to 1.2 V, depending on the layer, so only the mean of many is a prediction. A state's shares are as our DFT code divides it among the atoms, and another division would give other shares.", "caution": "Some of these results are doubtful; see the notes after them.", "zero_of_the_shifts": "The blank only adds HfO₂ to HfO₂, which should shift nothing, yet its vacuum step lies 0.41 ± 0.05 V from that of the stack with no layer, for an unknown cause. So the zero of these shifts is unsure by about that much, and those from the blank were mostly more negative than the measured ones.", "threshold_shift_of_all_cells_V": {"mean": -0.648, "standard_error": 0.07, "cells": 127, "mean_from_the_stack_with_no_layer": -0.243}, "r2SCAN": {"vacuum_step_hafnia_less_silica_eV": -0.907, "slab_gap_eV": 3.952, "highest_filled_state_shares": {"O": 0.94, "Si": 0.0, "Hf": 0.06, "Dy": 0.0}, "lowest_empty_state_shares": {"O": 0.51, "Si": 0.01, "Hf": 0.4, "Dy": 0.08}, "threshold_shift_V": -0.701, "largest_force_left_eV_per_angstrom": 0.138, "dopants": {"Dy": {"effective_coordination_number": 5.51, "oxygen_bond_angstrom": 2.291, "share_of_its_oxygens_on_Si": 0.68, "share_of_its_oxygens_on_Hf": 0.3}}, "Si_O_Si_bridges": 36, "oxygens_on_one_Si": 24, "O_O_bonds": 0}, "structure_from_the_learned_potentials": {"cell_angstrom": [10.5, 10.5, 31.0], "elements": "O Si O O O O Si O O O Si O O O Si O O Si O Si O Si O O O Si O Si Si O Si Si O O O O Si O O O O O Si O O O O O Si Si Si Si O O O O O O O O Si O O Si Si Si O O Si O Si O Hf O O O Hf Hf Hf O O O Hf Hf O O O Hf Hf O O Hf O O O O Hf O O Hf Hf Hf O O O O O O Hf O Hf O O O O O Hf O Hf Hf O Hf O Hf O O O O O O Hf O Hf O O O O O Hf Hf O O O O O Dy Dy O O O Dy O Dy O O Dy O Dy Dy Dy Dy O O Dy O Dy Dy O O O O O O O", "tags": "101011110110010110111010100010111101110000100001001010100100000101101100222222211122122112121111122112221122211121212121212121212211221212111211111111111111111111111111111111", "positions_angstrom": [[5.912, 0.743, 16.137], [9.276, 6.598, 8.997], [2.034, 8.636, 12.824], [2.996, 5.014, 5.28], [5.592, 3.826, 12.994], [7.265, 9.151, 13.051], [10.126, 3.603, 13.232], [9.887, 2.293, 12.344], [1.563, 6.036, 7.011], [8.877, 6.265, 10.544], [10.018, 0.901, 11.57], [9.256, 2.443, 7.565], [2.486, 1.594, 9.005], [6.9, 2.291, 11.251], [8.118, 1.306, 7.454], [8.676, 0.393, 10.872], [5.608, 7.872, 11.229], [5.619, 5.34, 8.551], [0.61, 9.751, 14.956], [1.271, 9.892, 13.441], [7.061, 3.14, 15.69], [3.418, 9.474, 7.534], [6.352, 1.413, 13.725], [8.483, 7.932, 8.479], [5.445, 6.642, 15.02], [4.455, 5.193, 5.983], [5.246, 6.572, 5.621], [1.819, 4.564, 6.348], [2.825, 2.802, 16.165], [4.248, 5.209, 7.641], [5.836, 2.346, 12.469], [1.426, 2.526, 9.831], [4.187, 5.952, 12.367], [8.916, 4.622, 12.768], [0.328, 7.123, 8.944], [6.943, 6.04, 12.318], [6.021, 9.208, 12.091], [2.148, 3.316, 10.976], [0.644, 3.569, 8.852], [4.739, 2.2, 7.697], [10.146, 8.079, 6.57], [4.772, 8.794, 6.958], [8.602, 6.122, 12.136], [6.522, 4.073, 8.032], [7.016, 1.912, 6.42], [3.622, 9.763, 9.137], [6.17, 6.789, 8.079], [6.106, 10.346, 10.875], [5.922, 2.996, 6.941], [5.887, 7.631, 6.706], [7.237, 0.943, 10.423], [8.675, 8.676, 7.053], [4.04, 7.811, 19.875], [8.685, 10.321, 7.102], [10.351, 10.189, 12.606], [0.257, 4.085, 6.245], [2.465, 3.141, 6.869], [9.242, 7.14, 13.177], [2.119, 8.528, 7.387], [7.323, 1.287, 8.868], [10.026, 3.853, 7.698], [3.101, 0.407, 6.801], [5.366, 3.873, 5.681], [5.514, 6.278, 11.501], [0.922, 7.451, 7.45], [6.997, 1.581, 15.249], [4.369, 1.838, 12.014], [9.201, 5.213, 8.098], [8.762, 6.918, 16.714], [5.47, 5.373, 10.15], [3.167, 1.871, 7.549], [7.318, 8.254, 6.216], [9.64, 2.485, 24.19], [8.285, 9.489, 25.651], [3.035, 5.985, 25.66], [8.285, 5.984, 25.652], [9.653, 5.984, 24.183], [6.984, 4.232, 25.29], [9.653, 9.486, 24.182], [9.054, 5.969, 21.963], [1.522, 3.781, 16.512], [4.154, 9.481, 22.045], [1.738, 7.734, 25.29], [6.99, 7.735, 25.282], [1.442, 6.422, 20.958], [8.227, 0.749, 23.7], [5.835, 2.487, 25.718], [10.224, 2.447, 19.792], [8.283, 7.887, 21.598], [2.977, 4.227, 23.709], [3.554, 2.921, 14.729], [1.73, 0.737, 25.298], [4.026, 4.365, 19.77], [3.747, 3.231, 17.406], [6.096, 9.369, 18.425], [9.456, 9.612, 22.044], [5.474, 9.408, 20.35], [0.583, 2.485, 25.72], [5.506, 4.233, 23.906], [5.353, 2.537, 20.386], [0.014, 5.995, 19.665], [4.401, 5.985, 24.188], [0.257, 4.232, 23.907], [5.845, 5.99, 25.71], [4.116, 0.676, 19.979], [9.418, 2.497, 21.818], [2.989, 7.737, 23.706], [5.505, 0.739, 23.906], [4.389, 2.486, 24.197], [4.082, 2.301, 21.999], [2.9, 0.666, 21.519], [6.664, 7.44, 20.516], [5.846, 9.484, 25.712], [8.33, 5.526, 15.958], [5.516, 7.737, 23.894], [1.753, 9.329, 21.276], [6.984, 0.738, 25.289], [6.841, 2.492, 21.841], [4.4, 9.487, 24.19], [0.19, 9.724, 20.094], [3.026, 2.488, 25.678], [2.861, 7.616, 21.589], [8.228, 4.226, 23.701], [8.101, 4.13, 21.631], [0.594, 5.989, 25.714], [9.536, 2.192, 17.907], [3.034, 9.488, 25.662], [6.536, 4.561, 20.467], [0.257, 0.739, 23.907], [2.976, 0.749, 23.711], [5.209, 6.061, 20.14], [2.257, 0.653, 13.234], [1.732, 4.232, 25.296], [8.277, 2.487, 25.669], [0.649, 1.178, 10.451], [0.268, 7.736, 23.897], [5.801, 6.026, 18.099], [8.24, 7.737, 23.696], [7.961, 0.716, 21.636], [2.588, 4.53, 18.421], [9.737, 7.884, 20.142], [0.593, 9.482, 25.713], [9.122, 4.274, 19.831], [8.955, 6.336, 18.208], [10.153, 7.389, 16.011], [5.58, 7.873, 16.876], [3.229, 3.829, 12.706], [0.699, 9.546, 18.22], [6.934, 9.48, 21.84], [1.032, 4.427, 13.283], [6.718, 5.024, 14.457], [6.452, 2.654, 18.592], [7.257, 0.719, 18.105], [4.63, 9.576, 12.889], [2.19, 6.625, 15.262], [1.604, 8.362, 16.656], [9.937, 3.225, 14.79], [4.047, 0.489, 14.755], [3.39, 0.049, 11.086], [8.895, 8.946, 14.387], [10.486, 1.559, 16.091], [1.432, 6.242, 18.146], [2.266, 1.272, 16.168], [7.429, 4.452, 17.999], [1.164, 1.19, 20.467], [0.511, 5.364, 15.323], [3.643, 7.506, 13.96], [9.078, 0.576, 19.874], [6.512, 0.732, 20.189], [3.711, 8.972, 15.787], [7.757, 8.137, 16.321], [4.328, 6.217, 22.008], [1.096, 3.918, 19.489], [8.414, 0.731, 15.456]]}, "structure_after_r2SCAN": {"cell_angstrom": [10.5, 10.5, 31.0], "elements": "O Si O O O O Si O O O Si O O O Si O O Si O Si O Si O O O Si O Si Si O Si Si O O O O Si O O O O O Si O O O O O Si Si Si Si O O O O O O O O Si O O Si Si Si O O Si O Si O Hf O O O Hf Hf Hf O O O Hf Hf O O O Hf Hf O O Hf O O O O Hf O O Hf Hf Hf O O O O O O Hf O Hf O O O O O Hf O Hf Hf O Hf O Hf O O O O O O Hf O Hf O O O O O Hf Hf O O O O O Dy Dy O O O Dy O Dy O O Dy O Dy Dy Dy Dy O O Dy O Dy Dy O O O O O O O", "tags": "101011110110010110111010100010111101110000100001001010100100000101101100222222211122122112121111122112221122211121212121212121212211221212111211111111111111111111111111111111", "positions_angstrom": [[5.786, 1.023, 15.798], [9.276, 6.598, 8.997], [1.994, 9.036, 12.469], [2.996, 5.014, 5.28], [5.526, 4.02, 12.857], [7.196, 9.216, 12.916], [10.071, 3.688, 13.125], [9.784, 2.561, 12.024], [1.563, 6.036, 7.011], [8.857, 6.265, 10.532], [9.873, 1.07, 11.458], [9.256, 2.443, 7.565], [2.486, 1.594, 9.005], [6.657, 2.499, 10.978], [8.118, 1.306, 7.454], [8.48, 0.516, 10.947], [5.47, 7.983, 11.179], [5.619, 5.34, 8.551], [0.603, 9.909, 14.787], [1.19, 10.17, 13.279], [7.034, 3.334, 15.487], [3.418, 9.474, 7.534], [6.653, 1.651, 13.413], [8.483, 7.932, 8.479], [5.244, 6.894, 14.811], [4.455, 5.193, 5.983], [5.246, 6.572, 5.621], [1.819, 4.564, 6.348], [2.697, 3.148, 16.059], [4.248, 5.209, 7.641], [5.793, 2.54, 12.347], [1.381, 2.493, 9.805], [4.068, 6.081, 12.273], [8.822, 4.766, 12.866], [0.328, 7.123, 8.944], [6.886, 6.212, 12.272], [5.91, 9.319, 12.03], [2.125, 3.213, 10.973], [0.644, 3.569, 8.852], [4.739, 2.2, 7.697], [10.146, 8.079, 6.57], [4.772, 8.794, 6.958], [8.553, 6.226, 12.125], [6.522, 4.073, 8.032], [7.016, 1.912, 6.42], [3.622, 9.763, 9.137], [6.17, 6.789, 8.079], [5.942, 10.473, 10.832], [5.922, 2.996, 6.941], [5.887, 7.631, 6.706], [7.079, 1.057, 10.401], [8.675, 8.676, 7.053], [3.825, 8.267, 19.484], [8.685, 10.321, 7.102], [10.211, 10.446, 12.578], [0.257, 4.085, 6.245], [2.465, 3.141, 6.869], [9.269, 7.261, 13.104], [2.119, 8.528, 7.387], [7.323, 1.287, 8.868], [10.026, 3.853, 7.698], [3.101, 0.407, 6.801], [5.366, 3.873, 5.681], [5.434, 6.385, 11.457], [0.922, 7.451, 7.45], [6.995, 1.792, 15.002], [4.311, 1.919, 12.164], [9.201, 5.213, 8.098], [8.592, 7.238, 16.497], [5.444, 5.423, 10.143], [3.167, 1.871, 7.549], [7.318, 8.254, 6.216], [9.415, 2.984, 23.812], [8.06, 9.988, 25.273], [2.81, 6.484, 25.283], [8.06, 6.483, 25.274], [9.428, 6.483, 23.806], [6.759, 4.731, 24.912], [9.428, 9.985, 23.804], [8.879, 6.455, 21.536], [1.532, 4.324, 16.254], [3.932, 9.967, 21.67], [1.513, 8.234, 24.913], [6.765, 8.234, 24.904], [1.205, 6.898, 20.755], [8.002, 1.248, 23.323], [5.61, 2.986, 25.341], [10.024, 2.93, 19.494], [8.092, 8.388, 21.227], [2.752, 4.726, 23.332], [3.549, 3.225, 14.688], [1.505, 1.236, 24.92], [3.821, 4.858, 19.504], [3.504, 3.47, 17.407], [5.96, 9.789, 18.106], [9.255, 10.116, 21.662], [5.281, 9.844, 20.008], [0.358, 2.984, 25.342], [5.281, 4.732, 23.528], [5.053, 2.969, 19.965], [-0.215, 6.441, 19.477], [4.176, 6.484, 23.81], [0.032, 4.732, 23.53], [5.62, 6.489, 25.332], [3.864, 1.16, 19.584], [9.172, 2.962, 21.502], [2.764, 8.236, 23.328], [5.28, 1.238, 23.528], [4.164, 2.985, 23.819], [3.846, 2.767, 21.616], [2.682, 1.129, 21.141], [6.458, 7.925, 20.182], [5.621, 9.983, 25.334], [8.23, 5.802, 15.774], [5.291, 8.236, 23.516], [1.566, 9.783, 20.759], [6.758, 1.237, 24.911], [6.587, 2.984, 21.418], [4.175, 9.986, 23.812], [-0.047, 10.232, 19.684], [2.801, 2.987, 25.301], [2.661, 8.1, 21.229], [8.002, 4.725, 23.324], [7.852, 4.59, 21.284], [0.368, 6.488, 25.337], [9.424, 2.655, 17.631], [2.809, 9.987, 25.284], [6.382, 5.085, 20.05], [0.032, 1.238, 23.529], [2.751, 1.248, 23.333], [5.014, 6.532, 19.783], [2.118, 0.967, 13.136], [1.507, 4.731, 24.919], [8.052, 2.986, 25.292], [0.503, 1.172, 10.307], [0.042, 8.235, 23.52], [5.61, 6.428, 17.764], [8.015, 8.236, 23.319], [7.708, 1.21, 21.28], [2.368, 4.998, 18.165], [9.564, 8.397, 19.775], [0.368, 9.981, 25.335], [8.906, 4.697, 19.523], [8.735, 6.761, 18.018], [9.989, 7.712, 15.826], [5.422, 8.267, 16.578], [3.141, 3.979, 12.642], [0.34, 10.19, 17.729], [6.727, 9.948, 21.506], [0.93, 4.599, 13.097], [6.538, 5.229, 14.375], [6.264, 3.066, 18.275], [7.094, 1.145, 17.803], [4.563, 9.725, 12.868], [1.932, 6.983, 14.978], [1.477, 8.612, 16.496], [9.997, 3.166, 14.627], [3.865, 0.794, 14.629], [3.308, 0.134, 11.063], [8.849, 9.164, 14.226], [10.403, 1.524, 16.078], [1.246, 6.762, 17.96], [2.13, 1.624, 16.012], [7.29, 4.856, 17.812], [0.94, 1.656, 20.132], [0.269, 5.689, 14.988], [3.491, 7.746, 13.753], [8.826, 1.062, 19.53], [6.252, 1.164, 19.856], [3.53, 9.237, 15.594], [7.577, 8.406, 16.021], [4.14, 6.723, 21.647], [0.889, 4.427, 19.255], [8.319, 0.861, 15.381]]}, "notes_on_the_results": {"known_limit": "Where our DFT code holds a lanthanide's 4f shell in the core, it uses pslibrary's PAW files with an added f projector. That projector was set by agreement with VASP, so a repeat in VASP isn't wholly independent. "}, "run_times": ["melt and quench of 2 cells with the learned potential PET-MAD, 64 runs (174 atoms): 2,479 to 5,408 s each on 4 vCPUs (AMD EPYC, Intel Xeon).", "r²SCAN relaxation in our DFT code, 127 runs (174 atoms): 151 to 1,354 s each on 16 vCPUs (AMD EPYC, Intel Xeon).", "HSE06 single point in our DFT code, 4 runs (174 atoms): 646 to 1,273 s each on 16 vCPUs (AMD EPYC, Intel Xeon)."]}